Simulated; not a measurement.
{"formula": "AgMn(IO3)3", "space_group": "P-1", "property": "refractive index and optical absorption", "method": {"name": "r²SCAN+rVV10 by independent particles, moved to HSE06's gap, without excitons, local fields, phonons or spin–orbit coupling", "program": "dft", "known_error": "We have no test on magnets, and in our tests on 54 other crystals with direct gaps over 1.2 eV, it missed the refractive index measured below the gap by 3% on average."}, "notes": ["In a magnet one shift for all transitions is crude, and those within an ion's own shell, which colour many such crystals, are missing. Local fields would lower the index and the absorption most for light polarised perpendicular to its layers. In our tests on four layered semiconductors, that index less the one within the layers was 0.2 to 0.6 too high, so a large birefringence may be half the real one, and a small one many times too small or of the wrong sign. If p, d or f levels of I form a band edge, spin–orbit coupling mixes them, which can brighten a weak or forbidden transition, though not one that parity forbids.", "Spin–orbit coupling, which is left out, narrows the band gap by an estimated 0.08 eV, and may move the onsets by as much.", "The onsets share the error of HSE06's gap. We have no test on such magnets, and in our tests on 44 magnetic insulators of 3d metals HSE06 missed the measured gap by 0.7 eV on average.", "Coordinates of k are in the reciprocal axes of the conventional cell.", "The remaining notes are on the crystal's structure and ground state.", "Without a U, the gap in r²SCAN+rVV10 of a compound with moments on an open d shell can be several times too narrow.", "r²SCAN+rVV10 can choose the wrong magnetic order, or give one to a crystal that really has none."], "structure": {"cell": {"a": 7.904, "b": 10.073, "c": 10.985, "alpha": 78.52, "beta": 89.87, "gamma": 76.96}, "sites": [["Ag", "2i", 0.1194, 0.1004, 0.3394], ["Ag", "2i", 0.3579, 0.9049, 0.1583], ["Mn", "2i", 0.11, 0.1174, 0.8175], ["Mn", "2i", 0.3888, 0.8834, 0.6822], ["I", "2i", 0.0131, 0.4969, 0.7706], ["I", "2i", 0.1646, 0.7478, 0.939], ["I", "2i", 0.2012, 0.7473, 0.4357], ["I", "2i", 0.295, 0.251, 0.5404], ["I", "2i", 0.3432, 0.2483, 0.0438], ["I", "2i", 0.4926, 0.497, 0.2697], ["O", "2i", 0.0421, 0.2579, 0.137], ["O", "2i", 0.0573, 0.3341, 0.7134], ["O", "2i", 0.0835, 0.2612, 0.4646], ["O", "2i", 0.09, 0.8477, 0.0572], ["O", "2i", 0.0903, 0.8908, 0.3094], ["O", "2i", 0.138, 0.5422, 0.1111], ["O", "2i", 0.1945, 0.899, 0.8215], ["O", "2i", 0.2151, 0.4618, 0.863], ["O", "2i", 0.2156, 0.8595, 0.5441], ["O", "2i", 0.2848, 0.1329, 0.9519], ["O", "2i", 0.2975, 0.102, 0.6701], ["O", "2i", 0.3092, 0.4635, 0.3625], ["O", "2i", 0.334, 0.544, 0.6122], ["O", "2i", 0.4105, 0.147, 0.4368], ["O", "2i", 0.4137, 0.739, 0.3622], ["O", "2i", 0.4195, 0.1089, 0.1813], ["O", "2i", 0.4554, 0.6659, 0.787], ["O", "2i", 0.4513, 0.7444, 0.034]], "relaxed_in": "r²SCAN+rVV10", "starting_structure": "a measured one from the Crystallography Open Database"}, "values": {"refractive_index_at_long_wavelengths": 2.09, "electronic_permittivity": 4.36, "refractive_index_at_589_nm": 2.16, "refractive_index_at_589_nm_by_polarisation": {"nearly perpendicular to the ac plane": 2.09, "at 28° from c": 2.19, "at 28° from a": 2.2}, "birefringence_at_long_wavelengths": 0.099, "birefringence_at_589_nm": 0.102, "abbe_number": 19, "onset_of_direct_absorption_at_1_per_μm_eV": 3.41, "onset_above_band_gap_eV": 0.03, "onset_of_direct_absorption_at_10_per_μm_eV": 3.93, "direct_absorption_at_589_nm_per_μm": 0, "efficiency_of_an_ideal_solar_cell_0.5_μm_thick_by_direct_absorption_percent": 1.6}, "ground_state": {"method": "r²SCAN+rVV10", "program": "dft", "energy_above_hull_meV_per_atom": 58, "magnetic_order": "antiferromagnetic"}, "notes_on_the_results": {"notes": ["Every transition is moved up by 1.35 eV, which makes the least direct gap 3.40 eV, as in HSE06. That is also its band gap, to within 0.02 eV.", "The transition across r²SCAN+rVV10's least direct gap, at the zone-boundary point k = (0, 0.5, 0), is weak: its Kane energy 2|p|²/m is 0.03 eV, as a mean over polarisations. The first transition at that point whose mean Kane energy is 1 eV or more lies 2.41 eV higher.", "The polarisations' onsets lie close together: their spread, from where one reaches 1 per μm to where all do, is 0.08 eV.", "Up to 10 eV, the mean ε₂, smoothed by 0.1 eV, has a peak of 5.4 at 6.5 eV."]}, "run_times": {"this_property": ["HSE06 single point with band energies (56 atoms, 6 k-points, bands at 8 k-points, spin-polarised): 4.8 min on 32 vCPUs (Intel Xeon).", "r²SCAN+rVV10 single point with independent-particle optics, 2 runs (56 atoms, 60 k-points, spin-polarised): 23 min (1 k-point for the optics, 100 empty bands) and 2.3 h (194 empty bands, k·p interpolation between the k-points) on 16 vCPUs (Intel Xeon).", "Together these used 45 vCPU-hours."]}}